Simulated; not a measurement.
{"formula": "Ag2SiF6", "space_group": "C2/m", "property": "elastic stiffness", "method": {"name": "r²SCAN, from the stresses under strains of about 1% with the atoms relaxed, at 0 K", "program": "dft", "known_error": "In our tests of r²SCAN on semiconductors and insulators without moments, the bulk modulus was typically 6% from the measured one (167 crystals), and the shear modulus 4%, mostly too high (57)."}, "notes": ["The constants are the independent ones, in Voigt's notation, with x along a and y in the plane of a and b.", "The first three moduli are a polycrystal's, as Hill's means of Reuss's and Voigt's bounds, and they give the sound speeds and the Debye temperature. The hydrostatic bulk modulus is a single crystal's, in the limit of zero pressure. The minimum conductivity is Cahill's estimate of what vibrations alone would carry in the same solid fully disordered, at high temperature, and isn't the crystal's.", "An elastically stable crystal can still have unstable vibrations.", "The remaining notes are on the crystal's structure and ground state.", "r²SCAN puts Cu's and Ag's filled d levels too high, so such a compound's gap is typically 1 to 2 eV too narrow, and can close."], "caution": "Some of these results are doubtful; see the notes after them.", "structure": {"cell": {"a": 9.436, "b": 5.349, "c": 5.893, "beta": 128.36}, "sites": [["Ag", "4i", 0.2221, 0, 0.7163], ["Si", "2a", 0, 0, 0], ["F", "4i", 0.219, 0, 0.3041], ["F", "8j", 0.048, 0.2238, 0.853]], "relaxed_in": "r²SCAN", "starting_structure": "a calculated one from the Open Quantum Materials Database"}, "values": {"bulk_modulus_GPa": 25.8, "shear_modulus_GPa": 5.8, "young_modulus_GPa": 16.2, "poisson_ratio": 0.4, "elastically_stable": true, "elastic_constants_GPa": {"C11": 33.8, "C12": 19.4, "C13": 18.3, "C22": 42.5, "C23": 24.2, "C33": 47.3, "C44": 5.3, "C55": 4.2, "C66": 3.5, "C15": -2.6, "C25": -5.4, "C35": -1.1, "C46": -1.3}, "density_g_per_cm3": 5.09, "hydrostatic_bulk_modulus_GPa": 24.1, "bulk_modulus_bounds_GPa": [24.1, 27.5], "shear_modulus_bounds_GPa": [4.9, 6.7], "universal_anisotropy_index": 2.0, "bulk_over_shear_modulus": 4.44, "young_moduli_along_x_y_z_GPa": [23.3, 22.3, 30.3], "linear_compressibilities_along_x_y_z_per_TPa": [20.1, 14.9, 6.54], "longitudinal_sound_speed_km_per_s": 2.57, "transverse_sound_speed_km_per_s": 1.07, "mean_sound_speed_km_per_s": 1.21, "debye_temperature_K": 153, "minimum_lattice_thermal_conductivity_W_per_m_K": 0.47}, "ground_state": {"method": "r²SCAN", "program": "dft", "energy_above_hull_meV_per_atom": 0, "magnetic_order": "none"}, "notes_on_the_results": {"notes": ["The crystal is so anisotropic that its polycrystal's shear modulus, and what follows from that, is only a rough guide.", "The remaining notes are on the crystal's structure and ground state.", "The crystal's relaxation began in space group P2_1/c with 18 atoms in the primitive cell, and ended within 0.03 Å of the higher symmetry of space group C2/m."]}, "run_times": {"this_property": ["r²SCAN relaxation in a fixed cell for the elastic constants, 9 runs (9 atoms, 144 k-points): from 5 s (1 step) to 11 s (6 steps) on 16 vCPUs, summing to 77 s."]}}